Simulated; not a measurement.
{"formula": "KBa2Os3O12", "space_group": "R-3m", "property": "Bader charges", "method": {"name": "r²SCAN, with Bader's analysis of the density", "program": "our DFT code", "known_error": "In our tests on over 100 crystals, our DFT code's and VASP's mean charges of an element differed by 0.01 e in the median, and by about 0.3 e at most, in perchlorates, where our DFT code's match a calculation with all the electrons."}, "notes": ["Sites are numbered by element in the order of the structure's list, and are given only where an element's atoms differ by 0.05 e or more.", "A Bader charge is not an oxidation state: in a salt it's usually smaller, and in an alloy it also counts how the atoms share the space.", "Our own script averages the atoms' charges, and gives any maximum of the density on a bond between two like atoms of a non-metal or metalloid to those atoms.", "Electrons between the atoms, as in an electride, count as an atom's unless the density has a maximum there.", "The values leave out spin–orbit coupling.", "The remaining notes are on the crystal's structure and ground state.", "Without a U, r²SCAN can turn an insulating oxide or halide with moments into a metal.", "r²SCAN can give a metal moments that are too large, or that the real one lacks, and can choose the wrong order."], "caution": "The crystal's structure or ground state is in some doubt; see the notes after the results.", "values": {"mean_charges_e": {"K": 0.87, "Ba": 1.68, "Os": 2.64, "O": -1.01}, "charges_of_unlike_sites_e": {"O1": -0.94, "O2": -1.08}, "mean_basin_volumes_Å3": {"K": 16.6, "Ba": 24.8, "Os": 9.9, "O": 13.3}}, "structure": {"cell": {"a": 7.257, "c": 16.775}, "sites": [["K", "3a", 0, 0, 0], ["Ba", "6c", 0, 0, 0.3943], ["Os", "9d", 0.5, 0, 0.5], ["O", "18h", 0.1296, 0.8704, 0.7311], ["O", "18h", 0.1358, 0.8642, 0.1443]], "relaxed_in": "r²SCAN", "starting_structure": "a calculated one from the Alexandria database"}, "ground_state": {"method": "r²SCAN", "program": "our DFT code", "energy_above_hull_meV_per_atom": 19, "magnetic_order": "ferromagnetic", "kind_of_order_is_decided_in_this_method": false}, "notes_on_the_results": {"notes": ["The remaining notes are on the crystal's structure and ground state.", "The magnetic order is undecided, since a rougher run with opposed spins, which are slight within the atomic spheres, ended near or below parallel spins and wasn't followed up."]}, "run_times": {"this_property": ["Our DFT code, r²SCAN single point with Bader charges (18 atoms, 7×7×7 k-mesh, spin-polarised): 42 s on 16 vCPUs (Intel Xeon)."]}}